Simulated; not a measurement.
{"formula": "WRhZn", "space_group": "P4/nmm", "property": "orbital make-up of the electronic states", "method": {"name": "r²SCAN, with Löwdin's projections of the states", "program": "our DFT code", "known_error": "In our tests on 61 crystals, our DFT code and VASP agreed within 0.05 eV on a centre and 1 point on a share nine times in ten, but another choice of orbitals often changes a share by 10 to 60% of itself, and typically moves a centre by 0.1 eV, or by 0.3 for an early metal's d and 0.7 for a metal's p."}, "notes": ["Our DFT code projects the states on free atoms' orbitals, made orthogonal by Löwdin's method, and our own script averages over energy, so counts and shares are approximate.", "A shell's centre is the mean energy of the middle 80% of its filled states, over all its element's atoms, and its marks are the means around their 10% and 90% points. Its count includes its share of the bonds, so a formally empty shell has one too.", "In our tests against measurement (in arXiv:1505.05245 and arXiv:2007.11150), r²SCAN put the d states of Zn and Cd 1.6 to 3.2 eV too high.", "Energies are from the Fermi level, and states are counted down to −12 eV, or −17 for W 5d and Zn 3d. A shell may have gaps between its marks, so its centre is a mean and needn't be a level. Weight in a distant band can pull a mark far out, and the centre too.", "Densities of states are of both spins, and are converged to about 5%, except beside narrow peaks and in dips. Those at the Fermi level are averaged over about 0.1 eV, so beside a steep edge they take in its tail.", "The rest of the states lies in shells that aren't named, such as most elements' outer s, or in no orbital, as between the atoms. Most metals' empty p shells aren't projected on, so their neighbours' counts and shares take in part of that weight.", "These states are calculated without spin–orbit coupling, which would split W 5d."], "structure": {"origin_choice": 2, "cell": {"a": 2.788, "c": 11.059}, "sites": [["W", "2c", 0.25, 0.25, 0.0973], ["Rh", "2c", 0.25, 0.25, 0.738], ["Zn", "2c", 0.25, 0.25, 0.4174]], "relaxed_in": "r²SCAN", "starting_structure": "a calculated one from the Alexandria database"}, "values": {"filled_shells": {"W 5d": {"electrons_per_atom": 4.9, "centre_eV": -2.76, "lower_mark_eV": -5.2, "upper_mark_eV": -0.7}, "Rh 4d": {"electrons_per_atom": 8.4, "centre_eV": -2.87, "lower_mark_eV": -5.2, "upper_mark_eV": -1.0}, "Zn 3d": {"electrons_per_atom": 10.0, "centre_eV": -7.49, "lower_mark_eV": -8.1, "upper_mark_eV": -6.8}}, "states_at_the_fermi_level_per_eV_per_atom": 0.3, "mean_states_per_eV_per_atom_in_ranges_from_the_fermi_level": {"−1.5 to 0 eV": 0.8, "−0.3 to 0 eV": 0.38, "0 to 0.3 eV": 0.26, "0 to 1.5 eV": 0.46}, "shares_at_the_fermi_level_percent": {"W 5d": 50, "Rh 4d": 26, "Zn 3d": 1, "the rest": 23}, "states_at_the_fermi_level_per_eV_per_atom_of_its_element": {"W 5d": 0.45, "Rh 4d": 0.23, "Zn 3d": 0.005}}, "ground_state": {"method": "r²SCAN", "program": "our DFT code", "energy_above_hull_meV_per_atom": 99, "magnetic_order": "none"}, "notes_on_the_results": {"notes": ["Within 1.5 eV of the Fermi level the density of states, per eV and atom and averaged over about 0.1 eV, is highest (1.14) at the lower end of that range. Within 1.5 eV of the Fermi level it is lowest (0.17) at +0.65 eV."]}, "run_times": {"this_property": ["Our DFT code, r²SCAN single point with density of states (6 atoms, 676 k-points, 3,174-point k-mesh for the density of states): 39 s on 4 vCPUs (AMD EPYC)."]}}